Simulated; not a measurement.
{"formula": "CuMg2Ta2O8", "space_group": "C2/c", "property": "a calculation that gave no result", "of": {"calculation": "magnetocrystalline anisotropy", "settings": {"functional": "r2SCAN", "self-consistent": false}}, "method": {"name": "magnetocrystalline anisotropy, for the crystal as relaxed in r²SCAN+U (U = 3 eV on Cu)", "program": "dft"}, "notes": ["The remaining notes are on the crystal's structure and ground state.", "In our tests on ten oxides and oxychlorides of divalent Cu, the gap in r²SCAN with a U missed measured ones by 0.4 eV on average, and was from 1.0 too narrow to 0.4 too wide.", "r²SCAN+U can choose the wrong magnetic order, or give one to a crystal that really has none."], "caution": "The crystal's structure or ground state is in some doubt; see the notes after the results.", "structure": {"cell": {"a": 18.905, "b": 5.979, "c": 5.107, "beta": 91.6}, "sites": [["Cu", "4e", 0, 0.1471, 0.25], ["Mg", "8f", 0.2282, 0.1415, 0.2454], ["Ta", "8f", 0.1156, 0.336, 0.7336], ["O", "8f", 0.0576, 0.1318, 0.5645], ["O", "8f", 0.0718, 0.3893, 0.0667], ["O", "8f", 0.1869, 0.3979, 0.4495], ["O", "8f", 0.1907, 0.1454, 0.8762]], "relaxed_in": "r²SCAN+U (U = 3 eV on Cu)", "starting_structure": "a calculated one from the Materials Project"}, "ground_state": {"method": "r²SCAN+U", "program": "dft", "energy_above_hull_meV_per_atom": 55, "magnetic_order": "ferromagnetic", "kind_of_order_is_decided_in_this_method": false}, "notes_on_the_results": {"notes": ["The anisotropy is not settled, since second variation couldn't be solved, and self-consistent runs alone aren't made for an order of so low a symmetry. The finest k-mesh has 60 points, with a smearing of 0.05 eV.", "The remaining notes are on the crystal's structure and ground state.", "The magnetic order is undecided, since the lowest states are too close to rank with confidence."]}, "run_times": {"this_calculation": ["r²SCAN single point with force-theorem magnetic anisotropy, stopped by an error (26 atoms, 36 k-points, spin-polarised): 30 s on 16 vCPUs (AMD EPYC).", "r²SCAN single point, 2 runs (26 atoms, spin-polarised): 17 s (36 k-points) and 28 s (60 k-points) on 16 vCPUs (AMD EPYC).", "pymatgen, Ewald sums of magnetic dipoles: 1 s on 4 vCPUs (AMD EPYC).", "Together these used 20 vCPU-minutes."]}}